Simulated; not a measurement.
{"formula": "BaBrCl", "space_group": "Pnma", "property": "orbital make-up of the electronic states", "method": {"name": "r²SCAN+rVV10, with Löwdin's projections of the states", "program": "our DFT code", "known_error": "In our tests on 61 crystals, our DFT code and VASP agreed within 0.05 eV on a centre and 1 point on a share nine times in ten, but another choice of orbitals often changes a share by 10 to 60% of itself, and typically moves a centre by 0.1 eV, or by 0.3 for an early metal's d and 0.7 for a metal's p."}, "notes": ["Our DFT code projects the states on free atoms' orbitals, made orthogonal by Löwdin's method, and our own script averages over energy, so counts and shares are approximate.", "A shell's centre is the mean energy of the middle 80% of its filled states, over all its element's atoms, and its marks are the means around their 10% and 90% points. Its count includes its share of the bonds, so a formally empty shell has one too.", "Energies are from the valence-band top, and states are counted down to −17 eV. A shell may have gaps between its marks, so its centre is a mean and needn't be a level. Weight in a distant band can pull a mark far out, and the centre too.", "The shares of the highest filled and the lowest empty state are means over any states that are degenerate with them. Those within 0.3 eV can differ, since a flatter band nearby can outweigh that state.", "The rest of the states lies in shells that aren't named, such as most elements' outer s, or in no orbital, as between the atoms. Most metals' empty p shells aren't projected on, so their neighbours' counts and shares take in part of that weight.", "The empty d shell of Ba is projected on for the shares, and not for the counts.", "The d shell of Ba is wide enough to take in part of the neighbours' states, so its weight in the filled states can be too high.", "These states are calculated without spin–orbit coupling, which would split Ba 5p and Br 4p.", "The remaining notes are on the crystal's structure and ground state.", "The gap of a halide in r²SCAN+rVV10 is typically 25 to 35% too narrow, by our tests."], "caution": "The crystal's structure or ground state is in some doubt; see the notes after the results.", "values": {"filled_shells": {"Ba 5p": {"electrons_per_atom": 6.0, "centre_eV": -10.83, "lower_mark_eV": -11.3, "upper_mark_eV": -10.5}, "Br 4p": {"electrons_per_atom": 5.8, "centre_eV": -0.95, "lower_mark_eV": -1.9, "upper_mark_eV": -0.1}, "Cl 3p": {"electrons_per_atom": 5.8, "centre_eV": -1.2, "lower_mark_eV": -1.9, "upper_mark_eV": -0.4}}, "shares_within_0.3_eV_of_the_valence_band_top_percent": {"Br 4p": 72, "Cl 3p": 23, "Ba 5d": 3, "the rest": 2}, "shares_within_0.3_eV_of_the_conduction_band_bottom_percent": {"Ba 5d": 86, "Cl 3p": 1, "Br 4p": 1, "the rest": 12}, "shares_of_the_highest_filled_state_percent": {"Br 4p": 70, "Cl 3p": 27, "Ba 5d": 2, "the rest": 2}, "shares_of_the_lowest_empty_state_percent": {"Ba 5d": 84, "Cl 3p": 2, "the rest": 14}}, "structure": {"cell": {"a": 7.928, "b": 4.918, "c": 9.944}, "sites": [["Ba", "4c", 0.23, 0.25, 0.1059], ["Br", "4c", 0.1432, 0.25, 0.4202], ["Cl", "4c", 0.5156, 0.25, 0.661]], "relaxed_in": "r²SCAN+rVV10", "starting_structure": "a calculated one from the Materials Project"}, "ground_state": {"method": "r²SCAN+rVV10", "program": "our DFT code", "energy_above_hull_meV_per_atom": 82, "magnetic_order": "none"}, "notes_on_the_results": {"notes": ["The highest energy at which Ba 5p holds most of the states is −10.37 eV, and the next band begins 8.05 eV above that.", "The remaining notes are on the crystal's structure and ground state.", "The crystal lies 82 meV per atom above another structure of this formula, one from the Materials Project in space group Pnma too but with its atoms arranged differently."]}, "run_times": {"this_property": ["Our DFT code, r²SCAN+rVV10 single point with density of states, 2 runs (12 atoms, 60 k-points, 462-point k-mesh for the density of states): 21 to 27 s each on 16 vCPUs (AMD EPYC).", "Of these, the runs added for the analysis of the shells (methods run: r²SCAN+rVV10) used 5.6 vCPU-minutes.", "Of these, the runs added for the analysis of the band edges (methods run: r²SCAN+rVV10) used 7.2 vCPU-minutes.", "A calculation may also rest on runs that weren't added for it."]}}